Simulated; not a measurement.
{"formula": "K2IrAgH6", "space_group": "P-3m1", "property": "orbital make-up of the electronic states", "method": {"name": "r²SCAN, with Löwdin's projections of the states", "program": "our DFT code", "known_error": "In our tests on 61 crystals, our DFT code and VASP agreed within 0.05 eV on a centre and 1 point on a share nine times in ten, but another choice of orbitals often changes a share by 10 to 60% of itself, and typically moves a centre by 0.1 eV, or by 0.3 for an early metal's d and 0.7 for a metal's p."}, "notes": ["Our DFT code projects the states on free atoms' orbitals, made orthogonal by Löwdin's method, and our own script averages over energy, so counts and shares are approximate.", "A shell's centre is the mean energy of the middle 80% of its filled states, over all its element's atoms, and its marks are the means around their 10% and 90% points. Its count includes its share of the bonds, so a formally empty shell has one too.", "Energies are from the valence-band top, and states are counted down to −12 eV, or −17 for K 3p. A shell may have gaps between its marks, so its centre is a mean and needn't be a level. Weight in a distant band can pull a mark far out, and the centre too.", "The shares of the highest filled and the lowest empty state are means over any states that are degenerate with them. Those within 0.3 eV can differ, since a flatter band nearby can outweigh that state.", "These states are calculated without spin–orbit coupling, which would split Ir 5d.", "The remaining notes are on the crystal's structure and ground state.", "The gap in r²SCAN is typically 20 to 30% too narrow, by our tests.", "With spin–orbit coupling a gap in r²SCAN is usually too narrow, so it needn't be nearer the real one than the gap without."], "caution": "Some of these results are doubtful; see the notes after them.", "structure": {"cell": {"a": 5.715, "c": 5.36}, "sites": [["K", "2d", "1/3", "2/3", 0.2127], ["Ir", "1a", 0, 0, 0], ["Ag", "1b", 0, 0, 0.5], ["H", "6i", 0.1415, 0.8585, 0.8271]], "relaxed_in": "r²SCAN", "starting_structure": "a calculated one from the Alexandria database"}, "values": {"filled_shells": {"K 3p": {"electrons_per_atom": 6.0, "centre_eV": -12.87, "lower_mark_eV": -13.0, "upper_mark_eV": -12.8}, "Ir 5d": {"electrons_per_atom": 8.1, "centre_eV": -1.48, "lower_mark_eV": -4.7, "upper_mark_eV": 0.0}, "Ag 4d": {"electrons_per_atom": 9.9, "centre_eV": -2.43, "lower_mark_eV": -3.8, "upper_mark_eV": -0.6}, "H 1s": {"electrons_per_atom": 1.3, "centre_eV": -2.75, "lower_mark_eV": -5.6, "upper_mark_eV": -0.4}}, "shares_within_0.3_eV_of_the_valence_band_top_percent": {"Ir 5d": 60, "Ag 4d": 19, "H 1s": 19, "the rest": 3}, "shares_within_0.3_eV_of_the_conduction_band_bottom_percent": {"H 1s": 24, "Ir 5d": 21, "the rest": 54}, "shares_of_the_highest_filled_state_percent": {"Ir 5d": 84, "Ag 4d": 14, "the rest": 1}, "shares_of_the_lowest_empty_state_percent": {"Ir 5d": 23, "H 1s": 22, "the rest": 55}}, "ground_state": {"method": "r²SCAN", "program": "our DFT code", "energy_above_hull_meV_per_atom": 31, "magnetic_order": "none"}, "notes_on_the_results": {"notes": ["The highest energy at which K 3p holds most of the states is −12.73 eV, and the next band begins 6.10 eV above that.", "The rest of the states lies in shells that aren't named, such as most elements' outer s, or in no orbital, as between the atoms. At the conduction-band bottom it is so large that the named shells are a poor description. Most metals' empty p shells aren't projected on, so their neighbours' counts and shares take in part of that weight."]}, "run_times": {"this_property": ["Our DFT code, r²SCAN single point with density of states (10 atoms, 5×5×5 k-mesh, 11×11×11 k-mesh for the density of states): 12 s on 16 vCPUs (Intel Xeon)."]}}